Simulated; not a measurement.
{"formula": "P4N4F8", "space_group": "P2_1/c", "property": "effective masses", "method": {"name": "r²SCAN+rVV10 without spin–orbit coupling or phonons, as the bare bands' conductivity masses, averaged over each edge's carriers at 300 K", "program": "The DFT code and BoltzTraP2 26.3.1"}, "notes": ["A carrier's mass is the harmonic mean over directions.", "The distance to the next band is the least at one k-point, among the states within 0.1 eV of the edge.", "Values are capped at 50 mₑ. A heavier mass is only rough, and the interpolation's noise can make it far too light.", "Coordinates of k are in the reciprocal axes of the conventional cell.", "The remaining notes are on the crystal's structure and ground state.", "In a crystal of molecules, the gap in r²SCAN+rVV10 was typically 35 to 45% narrower than by G₀W₀ in our tests."], "caution": "Some of these results are doubtful; see the notes after them.", "structure": {"cell": {"a": 4.676, "b": 13.396, "c": 7.215, "beta": 108.86}, "sites": [["P", "4e", 0.0609, 0.1206, 0.189], ["P", "4e", 0.3528, 0.5713, 0.7108], ["N", "4e", 0.2155, 0.6102, 0.4987], ["N", "4e", 0.2817, 0.0333, 0.2769], ["F", "4e", 0.0589, 0.6585, 0.1493], ["F", "4e", 0.3094, 0.6498, 0.855], ["F", "4e", 0.2507, 0.2119, 0.1707], ["F", "4e", 0.3009, 0.0781, 0.7392]], "relaxed_in": "r²SCAN+rVV10", "starting_structure": "a calculated one from the Materials Project"}, "values": {"electron_mass_mₑ": 0.6, "electron_masses_by_direction_mₑ": {"at 5° from a": 0.55, "along b": 0.61, "at 5° from the normal to the ab plane": 0.63}, "electron_density_of_states_mass_mₑ": 0.6, "effective_density_of_conduction_states_at_300_K_per_cm3": 1.2e+19, "conduction_bottom_at": "Γ", "distance_to_the_next_conduction_band_eV": 0.59, "hole_mass_mₑ": 5.4, "hole_masses_by_direction_mₑ": {"at 19° from the normal to the ab plane": 1.9, "along b": "over 50", "at 19° from a": "over 50"}, "hole_density_of_states_mass_mₑ": 11, "effective_density_of_valence_states_at_300_K_per_cm3": 8.9e+20, "valence_top_at": "zone-boundary point k = (0.5, 0, 0)", "distance_to_the_next_valence_band_eV": 0.0}, "ground_state": {"method": "r²SCAN+rVV10", "program": "dft", "energy_above_hull_meV_per_atom": 0, "magnetic_order": "none"}, "notes_on_the_results": {"notes": ["Holes, whose edge lies at the zone-boundary point k = (0.5, 0, 0): 1.85 mₑ at 19° from the normal to the ab plane, 86 along b and 150 at 19° from a, with a harmonic mean of 5.36. Their density-of-states mass, with all bands and valleys, is 10.8 mₑ. At the edge's own wavevector, the next band lies 0.03 eV lower. Among the states within 0.1 eV of the edge, that vertical distance falls to zero.", "The remaining notes are on the crystal's structure and ground state.", "The crystal's relaxation moved far from the starting structure."], "on_the_method": {"known_error": "We have no test on crystals of molecules or on bands as narrow as its holes', whose masses depend strongly on the functional, and whose real carriers often hop as small polarons."}}, "run_times": {"this_property": ["r²SCAN+rVV10 single point with band energies, 6 runs (32 atoms, 24 k-points): from 13 s (bands at 29 k-points) to 42 s (bands at 320 k-points) on 16 vCPUs (Intel Xeon), summing to 2.9 min.", "BoltzTraP2, band interpolation and Boltzmann transport (32 atoms, 4 bands, 509 irreducible k-points): 14 s on 4 vCPUs (AMD EPYC).", "Together these used 48 vCPU-minutes."]}}